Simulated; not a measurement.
{"formula": "Li8OsO6", "space_group": "P-1", "property": "orbital make-up of the electronic states", "method": {"name": "r²SCAN, with Löwdin's projections of the states", "program": "our DFT code", "known_error": "In our tests on 61 crystals, our DFT code and VASP agreed within 0.05 eV on a centre and 1 point on a share nine times in ten, but another choice of orbitals often changes a share by 10 to 60% of itself, and typically moves a centre by 0.1 eV, or by 0.3 for an early metal's d and 0.7 for a metal's p."}, "notes": ["Our DFT code projects the states on free atoms' orbitals, made orthogonal by Löwdin's method, and our own script averages over energy, so counts and shares are approximate.", "A shell's centre is the mean energy of the middle 80% of its filled states, over all its element's atoms, and its marks are the means around their 10% and 90% points. Its count includes its share of the bonds, so a formally empty shell has one too.", "What a shell has below the lowest energy that is counted, as in the 2s bands of N, O and F, is left out, so its count can be short.", "Energies are from the valence-band top, and states are counted down to −12 eV. A shell may have gaps between its marks, so its centre is a mean and needn't be a level. Weight in a distant band can pull a mark far out, and the centre too.", "The shares of the highest filled and the lowest empty state are means over any states that are degenerate with them. Those within 0.3 eV can differ, since a flatter band nearby can outweigh that state.", "The rest of the states lies in shells that aren't named, such as most elements' outer s, or in no orbital, as between the atoms. Most metals' empty p shells aren't projected on, so their neighbours' counts and shares take in part of that weight.", "These states are calculated without spin–orbit coupling, which would split Os 5d.", "The remaining notes are on the crystal's structure and ground state.", "With spin–orbit coupling a gap in r²SCAN is usually too narrow, so it needn't be nearer the real one than the gap without.", "The magnetic orders were compared without spin–orbit coupling, which is strong on Os, and can change which is lowest.", "r²SCAN can choose the wrong magnetic order, or give one to a crystal that really has none."], "caution": "The crystal's structure or ground state is in some doubt; see the notes after the results.", "values": {"filled_shells": {"Os 5d": {"electrons_per_atom": 5.8, "centre_eV": -3.93, "lower_mark_eV": -6.8, "upper_mark_eV": -0.3}, "O 2p": {"electrons_per_atom": 5.3, "centre_eV": -4.45, "lower_mark_eV": -6.5, "upper_mark_eV": -2.9}}, "shares_within_0.3_eV_of_the_valence_band_top_percent": {"Os 5d": 66, "O 2p": 30, "the rest": 3}, "shares_within_0.3_eV_of_the_conduction_band_bottom_percent": {"Os 5d": 71, "O 2p": 25, "the rest": 4}, "shares_of_the_highest_filled_state_percent": {"Os 5d": 67, "O 2p": 30, "the rest": 3}, "shares_of_the_lowest_empty_state_percent": {"Os 5d": 71, "O 2p": 24, "the rest": 5}}, "structure": {"cell": {"a": 5.312, "b": 5.409, "c": 5.852, "alpha": 90.88, "beta": 116.39, "gamma": 119.15}, "sites": [["Li", "2i", 0.1315, 0.2351, 0.6442], ["Li", "2i", 0.2568, 0.4912, 0.3605], ["Li", "2i", 0.304, 0.6375, 0.9772], ["Li", "2i", 0.4191, 0.8994, 0.6531], ["Os", "1a", 0, 0, 0], ["O", "2i", 0.134, 0.9062, 0.7578], ["O", "2i", 0.1524, 0.7623, 0.2411], ["O", "2i", 0.477, 0.3891, 0.2376]], "relaxed_in": "r²SCAN", "starting_structure": "a calculated one from the Open Quantum Materials Database"}, "ground_state": {"method": "r²SCAN", "program": "our DFT code", "energy_above_hull_meV_per_atom": 46, "magnetic_order": "antiferromagnetic"}, "notes_on_the_results": {"notes": ["The remaining notes are on the crystal's structure and ground state.", "The crystal's relaxation began in space group R-3 with 15 atoms in the primitive cell, and didn't keep that symmetry.", "Without a U, the gap in r²SCAN of a compound with moments on an open d shell can be several times too narrow.", "By the formula's charges, its Os has four 5d electrons, and in an octahedron spin–orbit coupling usually leaves such an ion with no moment (J = 0). So the real crystal may well have no moments on Os, and no order of them. In our tests K₂OsBr₆ and Ba₂YIrO₆ kept their moments even with the coupling, though both are really non-magnetic (Warzanowski et al., doi:10.1103/PhysRevB.108.125120, 2023; and Hammerath et al., arXiv:1707.06027, 2017)."]}, "run_times": {"this_property": ["Our DFT code, r²SCAN single point with density of states (30 atoms, 120 k-points, 700-point k-mesh for the density of states, spin-polarised): 4.4 min on 16 vCPUs (Intel Xeon)."]}}